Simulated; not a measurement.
{"formula": "TaNb4Ir5", "space_group": "P4/mmm", "property": "electric field gradients and quadrupole couplings", "method": {"name": "r²SCAN", "program": "dft", "known_error": "These runs use's own PAW data, which differ from the ground state's."}, "notes": ["The gradients are for atoms at rest. Vzz is the tensor's principal value of largest size. A coupling is the size of eQVzz/h, for the isotope's tabulated quadrupole moment Q (Stone, IAEA, INDC(NDS)-0833, 2021). A site's number counts its element's sites in the structure's order.", "Spin–orbit coupling is left out, which can move the gradients at and beside Ta and Ir. In our tests it moved some heavy elements' by next to nothing, and Bi's in Bi₂Se₃ by over half."], "caution": "Some of these results are doubtful; see the notes after them.", "structure": {"cell": {"a": 2.865, "c": 19.305}, "sites": [["Ta", "1a", 0, 0, 0], ["Nb", "2g", 0, 0, 0.2], ["Nb", "2g", 0, 0, 0.3999], ["Ir", "1d", 0.5, 0.5, 0.5], ["Ir", "2h", 0.5, 0.5, 0.0984], ["Ir", "2h", 0.5, 0.5, 0.3]], "relaxed_in": "r²SCAN", "starting_structure": "a calculated one from the Alexandria database"}, "values": {"sites": {"Ta": {"Vzz_1e21_V_per_m2": 0.57, "asymmetry": 0.0, "isotope": "181Ta", "quadrupole_coupling_size_MHz": 43.7, "highest_NQR_line_MHz": 9.37}, "Nb1": {"Vzz_1e21_V_per_m2": -0.65, "asymmetry": 0.0, "isotope": "93Nb", "quadrupole_coupling_size_MHz": 5.02, "highest_NQR_line_MHz": 0.837}, "Nb2": {"Vzz_1e21_V_per_m2": -0.83, "asymmetry": 0.0, "isotope": "93Nb", "quadrupole_coupling_size_MHz": 6.41, "highest_NQR_line_MHz": 1.07}, "Ir1": {"Vzz_1e21_V_per_m2": 7.81, "asymmetry": 0.0, "Vzz_axis": "along c", "isotope": "191Ir", "quadrupole_coupling_size_MHz": 154, "highest_NQR_line_MHz": 77.1}, "Ir2": {"Vzz_1e21_V_per_m2": 5.07, "asymmetry": 0.0, "Vzz_axis": "along c", "isotope": "191Ir", "quadrupole_coupling_size_MHz": 99.9, "highest_NQR_line_MHz": 50.0}, "Ir3": {"Vzz_1e21_V_per_m2": 5.57, "asymmetry": 0.0, "Vzz_axis": "along c", "isotope": "191Ir", "quadrupole_coupling_size_MHz": 110, "highest_NQR_line_MHz": 55.0}}}, "ground_state": {"method": "r²SCAN", "program": "dft", "energy_above_hull_meV_per_atom": 13, "magnetic_order": "none"}, "notes_on_the_results": {"notes": ["At Ir1, a coarser mesh of k-points changes the gradient by 8%.", "By Löwdin's projections in the DFT code, Ir1's d orbitals hold 7.91 electrons, and dxy + dx²−y² − (dxz + dyz)/2 − dz² is −0.01, with z along the axis of Vzz; Ir2's d orbitals hold 7.92 electrons, and dxy + dx²−y² − (dxz + dyz)/2 − dz² is −0.01, with z along the axis of Vzz; Ir3's d orbitals hold 7.91 electrons, and dxy + dx²−y² − (dxz + dyz)/2 − dz² is 0.00, with z along the axis of Vzz. These counts move charge from anions to cations, so they compare only between sites with like neighbours, and to about 0.03 electron. A positive imbalance makes Vzz more positive, but uneven p orbitals, which aren't counted, often outweigh it.", "The gradient at Ir1, Ir2 and Ir3 is less sure than the known error says.", "At Ta, Nb1 and Nb2, a coarser mesh of k-points may change the gradient by up to a quarter, or by 0.04 × 10²¹ V/m² where it is small."]}, "run_times": {"this_property": ["r²SCAN single point with electric field gradients (10 atoms, 2,352 k-points): 2.5 min on 4 vCPUs (Intel Xeon).", "r²SCAN single point with electric field gradients on a coarser k-mesh as a check (10 atoms, 1,156 k-points): 84 s on 4 vCPUs (Intel Xeon).", "r²SCAN single point (10 atoms, 576 k-points): 21 s on 4 vCPUs (AMD EPYC).", "Together these used 17 vCPU-minutes."]}}